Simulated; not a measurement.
{"material": "amorphous Hf₆₆Ba₁₈Al₁₆ oxide", "family": "optical oxide films and glasses", "design": {"base": "Hf", "second": "Ba", "second_percent": 18, "third": "Al", "third_percent": 16, "fourth": null, "fourth_percent": 0}, "nominal_atomic_percent": {"Al": 5.84, "Ba": 6.57, "Hf": 24.09, "O": 63.5}, "method": "One cell of this glass, which learned potentials quenched from the melt and DFT then relaxed. One cell's values scatter about the glass's. Springs kept the hot anions from pairing. So fast a quench leaves more disorder than a real glass has, and the composition may really crystallise or unmix. VASP then calculated the cells in r²SCAN+rVV10 at one k-point, without spin. A cell counts as relaxed if no force is over 0.15 eV/Å. A learned potential proposes how the ions follow a strain or a field, and directions in which it slides are pinned. That can leave one cell's modulus a fifth too high. The moduli are Voigt's averages, an upper bound. Neighbours are counted within 1.32 times the cation's usual distance to its three nearest anions, and their means are over the cations. The mean bond length averages each kind of bond's median. The formation energy is from the elements' crystals and molecules, whose runs had their own cutoff and k-meshes, with no correction. The electrons' responses are plain r²SCAN's. The spectrum is of independent electrons on a finer mesh, with the empty bands raised by HSE06's shift. Tauc's line is fitted where α is 30,000 to 200,000 per cm, and no gap is given where it ends well below the cells' lowest transitions. The index is at 633 nm, from ε∞ in a finite field, with that spectrum's dispersion.", "check_against_measurements": {"summary": "Against measurements on dense films and bulk glasses of oxides and oxynitrides, this method's mean error, and its root-mean-square error in a change, were: density 1% low and 5% (45 cases); Young's modulus 18% low and 21% (29 cases); index 1% high and 3% (34 cases); dielectric constant κ 3% low and 37% (76 cases); Tauc gap 13% low and 23% (31 cases, and 1 with no value). Over amorphous materials of all sorts, they were 1% high and 2% for 50 bond lengths, and 1% high and 13% for 53 coordination numbers. No formation energy or thermal conductivity was compared.", "properties": {"density": {"bar": "met", "least_change_taken_as_resolved": "12%"}, "Young's modulus": {"bar": "missed, with an error in a change of 21% (23% among films), against a bar of 11% and 64% for predicting no change", "least_change_taken_as_resolved": "26%"}, "refractive index": {"bar": "missed, with an error in a change of 4.1% among films, against a bar of 3.5% and 19% for predicting no change", "least_change_taken_as_resolved": "7%"}, "dielectric constant κ": {"bar": "missed, with an error in a change of 37% (45% among films), against a bar of 15% and 90% for predicting no change", "least_change_taken_as_resolved": "57%"}, "Tauc gap": {"bar": "missed, with an error in a change of 23%, against a bar of 9% and 39% for predicting no change", "least_change_taken_as_resolved": "26%"}, "mean bond length": {"bar": "missed, with an error in a change of 2.7% among films, against a bar of 2% and 22% for predicting no change", "least_change_taken_as_resolved": "4%"}, "mean coordination number": {"bar": "missed, with an error in a change of 13% (15% among films), against a bar of 10% and 69% for predicting no change", "least_change_taken_as_resolved": "17%"}}}, "atoms_in_the_cell": {"Al": 6, "Ba": 7, "Hf": 24, "O": 64}, "density_g_per_cm3": 7.716, "youngs_modulus_gpa": 120.658, "mean_coordination": 6.351, "mean_bond_length_angstrom": 2.259, "formation_energy_ev_per_atom": -3.577, "static_dielectric_constant": 15.963, "refractive_index": 1.967, "tauc_gap_ev": 5.516, "bulk_modulus_gpa": 105.244, "shear_modulus_gpa": 46.091, "electronic_dielectric_constant": 3.765, "hse06_gap_between_levels_at_gamma_ev": 5.26, "failures": [], "structure_from_the_learned_potential": {"cubic_cell_side_angstrom": 11.186, "positions_angstrom": {"Al": [[2.505, 3.227, 7.134], [9.988, 7.849, 1.774], [6.407, 10.163, 6.911], [4.488, 1.887, 1.634], [1.977, 5.218, 4.692], [3.254, 1.829, 10.392]], "Ba": [[1.284, 4.82, 1.298], [1.411, 10.884, 6.971], [3.257, 10.05, 2.288], [6.767, 2.169, 4.06], [8.095, 10.598, 2.144], [0.031, 0.466, 10.872], [4.089, 8.211, 5.86]], "Hf": [[9.074, 3.834, 1.034], [4.433, 5.451, 3.204], [8.972, 10.807, 6.034], [10.519, 1.472, 3.282], [1.116, 7.818, 8.931], [7.762, 3.519, 8.676], [6.516, 6.768, 8.554], [4.313, 9.575, 9.217], [3.685, 7.09, 0.21], [2.347, 2.323, 4.149], [9.247, 6.688, 10.389], [4.886, 1.377, 7.454], [5.796, 4.343, 0.208], [9.849, 5.097, 4.411], [7.892, 9.563, 9.638], [10.68, 2.697, 6.428], [6.602, 1.117, 10.695], [6.984, 7.512, 1.252], [9.719, 6.592, 7.31], [0.405, 3.933, 9.195], [7.655, 7.524, 4.691], [6.262, 5.098, 5.828], [3.877, 5.183, 8.883], [0.342, 8.195, 4.804]], "O": [[7.502, 6.765, 6.685], [7.858, 5.282, 4.492], [4.043, 3.266, 8.099], [3.126, 1.032, 0.773], [6.037, 4.784, 9.364], [7.152, 3.64, 6.806], [8.926, 2.207, 2.114], [3.135, 6.692, 2.083], [1.023, 2.466, 7.795], [10.246, 4.813, 6.516], [4.879, 2.48, 10.904], [8.333, 5.564, 8.796], [11.046, 8.494, 2.93], [10.849, 6.035, 9.128], [5.825, 6.769, 4.269], [9.769, 3.172, 8.459], [0.41, 9.464, 9.56], [5.902, 8.925, 1.855], [4.65, 10.514, 7.275], [10.668, 0.018, 2.014], [3.284, 1.818, 6.178], [2.72, 4.229, 3.373], [4.662, 7.106, 9.523], [6.488, 1.845, 8.766], [6.063, 0.991, 1.475], [6.067, 8.732, 8.095], [3.899, 4.938, 10.885], [5.512, 6.13, 1.311], [3.362, 6.175, 4.854], [5.133, 4.086, 4.653], [3.887, 1.396, 3.283], [2.789, 8.694, 8.188], [9.957, 0.978, 7.001], [6.043, 10.41, 10.093], [10.535, 3.762, 10.954], [10.002, 4.826, 2.462], [0.653, 1.385, 5.026], [7.204, 9.358, 5.452], [8.875, 0.516, 4.303], [0.547, 6.084, 4.309], [8.886, 8.556, 0.461], [2.039, 4.832, 8.126], [1.64, 3.794, 5.651], [10.625, 6.707, 0.626], [9.827, 3.098, 4.629], [5.098, 3.63, 2.016], [3.659, 0.585, 9.143], [9.587, 7.123, 5.251], [1.808, 2.871, 10.247], [0.34, 7.541, 7.029], [8.402, 0.074, 10.65], [8.409, 7.633, 2.769], [7.947, 5.513, 0.5], [2.024, 9.194, 4.85], [10.48, 9.681, 5.699], [3.558, 9.069, 11.043], [6.397, 0.703, 6.219], [7.524, 3.06, 10.881], [1.006, 2.393, 2.658], [2.086, 6.667, 10.318], [7.956, 10.407, 7.826], [9.095, 8.039, 8.796], [5.032, 5.937, 7.263], [7.105, 7.63, 10.357]]}}, "structure_relaxed_by_dft": {"cubic_cell_side_angstrom": 11.144, "positions_angstrom": {"Al": [[2.5, 3.253, 7.115], [10.023, 7.801, 1.78], [6.392, 10.145, 6.926], [4.435, 1.816, 1.648], [1.98, 5.203, 4.698], [3.198, 1.902, 10.343]], "Ba": [[1.316, 4.719, 1.28], [1.442, 10.843, 6.995], [2.203, 10.119, 2.166], [6.713, 2.13, 4.06], [8.065, 10.541, 2.13], [10.986, 0.615, 10.627], [4.123, 8.309, 5.659]], "Hf": [[9.041, 3.791, 1.023], [4.421, 5.412, 3.189], [8.934, 10.764, 6.028], [10.518, 1.438, 3.262], [1.134, 7.797, 8.869], [7.713, 3.493, 8.661], [6.54, 6.71, 8.535], [4.344, 9.33, 9.198], [3.693, 7.076, 0.278], [2.358, 2.315, 4.169], [9.255, 6.647, 10.37], [4.821, 1.39, 7.484], [5.771, 4.312, 0.218], [9.819, 5.046, 4.397], [7.836, 9.495, 9.603], [10.658, 2.665, 6.409], [6.529, 1.086, 10.663], [7.038, 7.424, 1.274], [9.678, 6.559, 7.281], [0.383, 3.986, 9.105], [7.647, 7.489, 4.677], [6.198, 5.092, 5.82], [3.797, 5.267, 8.864], [0.346, 8.127, 4.826]], "O": [[7.501, 6.717, 6.664], [7.832, 5.241, 4.503], [4.027, 3.341, 8.074], [3.021, 1.114, 0.761], [6.019, 4.792, 9.347], [7.104, 3.642, 6.794], [8.967, 2.116, 2.04], [3.073, 6.634, 2.103], [1.032, 2.466, 7.777], [10.235, 4.77, 6.516], [4.854, 2.471, 10.863], [8.343, 5.519, 8.783], [11.117, 8.484, 2.895], [10.839, 6.047, 9.077], [5.83, 6.717, 4.237], [9.714, 3.116, 8.414], [0.48, 9.498, 9.474], [6.055, 8.888, 1.865], [4.653, 10.443, 7.352], [10.855, 0.007, 1.948], [3.271, 1.845, 6.161], [2.725, 4.214, 3.393], [4.711, 7.188, 9.552], [6.445, 1.834, 8.741], [6.053, 1.009, 1.483], [6.158, 8.687, 8.099], [3.908, 4.945, 10.859], [5.479, 6.116, 1.323], [3.362, 6.169, 4.868], [5.096, 4.048, 4.649], [3.845, 1.356, 3.289], [2.811, 8.574, 8.072], [9.999, 0.915, 6.998], [5.973, 10.348, 10.072], [10.457, 3.825, 10.861], [9.965, 4.793, 2.444], [0.675, 1.328, 4.989], [7.182, 9.308, 5.461], [8.874, 0.495, 4.276], [0.543, 6.048, 4.296], [8.91, 8.487, 0.476], [2.007, 4.86, 8.017], [1.593, 3.772, 5.632], [10.684, 6.689, 0.611], [9.8, 3.048, 4.605], [5.059, 3.605, 2.021], [3.558, 0.722, 9.053], [9.566, 7.063, 5.236], [1.783, 2.994, 10.206], [0.352, 7.508, 6.983], [8.34, 0.054, 10.625], [8.482, 7.557, 2.787], [7.927, 5.464, 0.518], [1.971, 9.215, 4.835], [10.385, 9.58, 5.671], [3.455, 9.02, 11.018], [6.345, 0.689, 6.21], [7.503, 3.024, 10.833], [1.0, 2.433, 2.669], [2.2, 6.576, 10.141], [7.942, 10.409, 7.831], [9.086, 8.001, 8.763], [5.013, 5.985, 7.268], [7.134, 7.567, 10.337]]}}, "run_times": ["melt and quench on the learned potential PET-MAD-S 1.6 (with VASP's single points, to correct its pressure), 6 runs (99 to 104 atoms): 4,669 to 8,162 s each on 4 vCPUs (AMD EPYC, Intel Xeon).", "r²SCAN+rVV10 relaxation in VASP, 6 runs (99 to 104 atoms): 313 to 1,071 s each on 16 vCPUs (AMD EPYC, Intel Xeon).", "r²SCAN response to a field in VASP, 4 runs (99 to 101 atoms): 1,010 to 2,161 s each on 16 vCPUs (AMD EPYC, Intel Xeon).", "r²SCAN+rVV10 force constants in VASP, 4 runs (99 to 101 atoms): 549 to 1,147 s each on 16 vCPUs (AMD EPYC, Intel Xeon).", "r²SCAN+rVV10 elastic constants in VASP, 6 runs (99 to 104 atoms): 911 to 1,730 s each on 16 vCPUs (AMD EPYC, Intel Xeon).", "HSE06 levels in VASP, 4 runs (99 to 101 atoms): 273 to 371 s each on 16 vCPUs (AMD EPYC).", "r²SCAN optical spectrum in VASP, 4 runs (99 to 101 atoms): 624 to 970 s each on 16 vCPUs (AMD EPYC)."]}